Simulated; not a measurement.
{"formula": "Ca2InGa7", "space_group": "P-4m2", "property": "relaxed structure and formation energy", "method": {"name": "r²SCAN", "program": "dft", "known_error": "On alloys and other crystals with few anions or none in our tests, it missed measured formation enthalpies by 0.05 eV per atom and volumes by 1.5% on average. Its competing phases and elements may have used any of our builds. Put on one zero, their energies agreed within 0.13 meV per atom in nine of ten, but about one magnetic run in fifty ended in another state."}, "notes": ["A learned potential took the relaxation's first steps, and DFT finished it. No distortion of lower symmetry was looked for, except any that an order of spins or orbitals brings, so the crystal may be unstable against one.", "The hull is built from a list of measured and predicted phases of these elements, in the same method. Most of those were relaxed by a learned potential and then loosely by DFT, which in a few left the potential's cell as it was.", "The states at the Fermi level are averaged over about 0.1 eV.", "A label such as Ga1 counts that element's sites, in the structure's order.", "The formation energy is relative to fcc Ca, tetragonal In and α-Ga.", "Our list of phases has no other structure of this formula, so none was compared."], "values": {"formation_energy_eV_per_atom": -0.391, "energy_above_hull_meV_per_atom": 22, "cohesive_energy_eV_per_atom": 3.04, "band_gap_eV": 0.0, "states_at_fermi_level_per_eV_per_atom": 0.2, "unenhanced_sommerfeld_coefficient_mJ_per_K2_per_mol_of_atoms": 0.46, "density_g_per_cm3": 5.44, "volume_Å3_per_atom": 20.87, "magnetic_order": "none", "dimensions_of_bonding": 3, "is_polar": false, "nearest_neighbours_Å": {"Ga–Ga": 2.44, "In–Ga": 2.7, "Ca–Ga": 3.33}, "neighbours": {"Ca": "14 Ga at 3.33 to 3.57 Å and 2 In at 3.57 Å", "In": "8 Ga (4 at 2.70 and 4 at 3.11 Å) and 4 Ca at 3.57 Å [distorted cuboctahedron]", "Ga1": "4 Ga at 2.70 Å, 4 In at 3.11 Å and 4 Ca at 3.57 Å [distorted cuboctahedron]", "Ga2 and Ga3": "8 Ga (4 at 2.60 and 4 at 3.11 Å) and 4 Ca at 3.38 Å [distorted cuboctahedron]", "Ga4": "5 Ga (1 at 2.44 and 4 at 2.60 Å) and 4 Ca at 3.33 Å", "Ga5": "3 Ga (1 at 2.44 and 2 at 2.70 Å), 2 In at 2.70 Å and 4 Ca at 3.36 Å"}, "lowest_mixture_of_other_formulas": [{"formula": "CaGa4", "space_group": "I4/mmm", "share_of_atoms": 0.875, "formation_energy_eV_per_atom": -0.422, "structure_is_from": "the Materials Project"}, {"formula": "CaIn2", "space_group": "P6_3/mmc", "share_of_atoms": 0.075, "formation_energy_eV_per_atom": -0.594, "structure_is_from": "the Materials Project"}, {"formula": "In", "share_of_atoms": 0.05}], "energy_above_that_mixture_meV_per_atom": 22}, "structure": {"cell": {"a": 4.4, "c": 10.777}, "sites": [["Ca", "2g", 0, 0.5, 0.2614], ["In", "1a", 0, 0, 0], ["Ga", "1b", 0.5, 0.5, 0], ["Ga", "1c", 0.5, 0.5, 0.5], ["Ga", "1d", 0, 0, 0.5], ["Ga", "2g", 0, 0.5, 0.6292], ["Ga", "2g", 0, 0.5, 0.8553]], "relaxed_in": "r²SCAN", "before_relaxation": {"source": "a calculated one from the Alexandria database", "space_group": "P-4m2", "cell": {"a": 4.433, "c": 11.024}, "sites": [["Ca", "2g", 0, 0.5, 0.2571], ["In", "1a", 0, 0, 0], ["Ga", "1b", 0.5, 0.5, 0], ["Ga", "1c", 0.5, 0.5, 0.5], ["Ga", "1d", 0, 0, 0.5], ["Ga", "2g", 0, 0.5, 0.6304], ["Ga", "2g", 0, 0.5, 0.8561]]}}, "notes_on_the_results": {"notes": ["No moments survive from a start with parallel spins.", "Its electrons could fill whole bands, but these overlap the next by at least 0.91 eV."]}, "run_times": {"relaxation_and_ground_state": ["The learned potential PET-MAD, first guess at the structure, which DFT may not use (10 atoms): 82 s on 4 vCPUs (AMD EPYC).", "r²SCAN single point, 4 runs (10 atoms): from 16 s (144 k-points, light settings) to 34 s (432 k-points) on 4 vCPUs (AMD EPYC), summing to 89 s.", "r²SCAN relaxation (10 atoms, 196 k-points, 5 steps): 13 s on 16 vCPUs (AMD EPYC).", "r²SCAN single point with band energies (10 atoms, 256 k-points, bands at 121 k-points): 14 s on 16 vCPUs (AMD EPYC).", "Together these used 19 vCPU-minutes."]}}